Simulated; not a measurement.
{"formula": "CsHg2PuBr8", "space_group": "P-1", "property": "effective masses", "method": {"name": "r²SCAN+rVV10 without spin–orbit coupling or phonons, as the bare bands' conductivity masses, averaged over each edge's carriers at 300 K", "program": "The DFT code and BoltzTraP2 26.3.1"}, "notes": ["A carrier's mass is the harmonic mean over directions.", "The distance to the next band is the least at one k-point, among the states within 0.1 eV of the edge.", "A density-of-states mass is that of one band with both spins which would hold as many carriers.", "The moments are held in their order, which a real crystal may have lost at 300 K. Another order, even of nearly the same energy, can halve or double a heavy mass.", "Values are capped at 50 mₑ. A heavier mass is only rough, and the interpolation's noise can make it far too light.", "In reality an actinide's 5f bands are much changed by spin–orbit coupling and by correlation, which are left out, so the figures for any edge that is made of them are only a rough guide.", "Coordinates of k are in the reciprocal axes of the conventional cell.", "The remaining notes are on the crystal's structure and ground state.", "A partly filled 5f shell has several states in r²SCAN, and a calculation can end in one that is up to 0.1 eV per atom above the lowest, with another gap and another ranking of the magnetic orders.", "r²SCAN puts the filled 5f levels of plutonium too high and the empty ones too low, so the real gap may be much wider than r²SCAN's, as it was by 1.5 to 2 eV in our tests of three dioxides.", "With spin–orbit coupling a gap in r²SCAN+rVV10 is usually too narrow, so it needn't be nearer the real one than the gap without.", "r²SCAN+rVV10 can choose the wrong magnetic order, or give one to a crystal that really has none."], "caution": "Some of these results are doubtful; see the notes after them.", "structure": {"cell": {"a": 6.671, "b": 7.114, "c": 9.564, "alpha": 76.45, "beta": 77.73, "gamma": 81.75}, "sites": [["Cs", "1a", 0, 0, 0], ["Hg", "2i", 0.4833, 0.5435, 0.2083], ["Pu", "1g", 0, 0.5, 0.5], ["Br", "2i", 0.0815, 0.5223, 0.7819], ["Br", "2i", 0.1903, 0.8392, 0.3403], ["Br", "2i", 0.3929, 0.2753, 0.4402], ["Br", "2i", 0.5378, 0.7665, 0.9561]], "relaxed_in": "r²SCAN+rVV10", "starting_structure": "a calculated one from the Alexandria database"}, "values": {"electron_mass_mₑ": 13, "electron_masses_by_direction_mₑ": {"at 4° from [01−1]": 8.0, "at 23° from a": 17, "at 16° from [1−1−1]": 26}, "electron_density_of_states_mass_mₑ": 5.3, "effective_density_of_conduction_states_at_300_K_per_cm3": 3e+20, "conduction_bottom_at": "near k = (0.18, 0.07, 0.08)", "distance_to_the_next_conduction_band_of_its_spin_eV": 0.02, "distance_to_the_conduction_bottom_of_the_other_spin_eV": 0.13, "hole_mass_mₑ": "over 50", "hole_masses_by_direction_mₑ": {"at 2° from a": "over 50", "at 10° from [01−1]": "over 50", "at 14° from [011]": "over 50"}, "hole_density_of_states_mass_mₑ": 18, "effective_density_of_valence_states_at_300_K_per_cm3": 1.9e+21, "valence_top_at": "zone-boundary point k = (0, 0.5, 0)", "distance_to_the_next_valence_band_of_its_spin_eV": 0.12, "distance_to_the_valence_top_of_the_other_spin_eV": 1.19}, "ground_state": {"method": "r²SCAN+rVV10", "program": "dft", "energy_above_hull_meV_per_atom": 61, "magnetic_order": "ferromagnetic", "kind_of_order_is_decided_in_this_method": false}, "notes_on_the_results": {"notes": ["The valence band comes within 0.02 eV of its top at a point near k = (0.18, 0.07, 0.08) too.", "Holes, whose edge lies at the zone-boundary point k = (0, 0.5, 0): 520 mₑ at 2° from a, 4000 at 10° from [01−1] and 6800 at 14° from [011], with a harmonic mean of 1300. Their band comes within 0.02 eV of that edge at a point near k = (0.18, 0.07, 0.08), where the gap counts as direct. Their density-of-states mass, that of one band with both spins which would hold as many carriers as all their valleys do, is 17.8 mₑ. At the edge's own wavevector, the next band of its spin lies 0.13 eV lower. Among the states within 0.1 eV of the edge, that vertical distance falls to about 0.12 eV. The other spin's edge lies about 1.19 eV lower.", "HSE06 puts the conduction bottom at Γ, so the electrons' masses may differ from these.", "HSE06 puts the valence top at Γ, so the holes' masses may differ from these.", "The gap of these bands, 1.08 eV, is well under HSE06's, 2.82, so their edges may be other states than the real ones, or have other shapes.", "The remaining notes are on the crystal's structure and ground state.", "The crystal's relaxation moved far from the starting structure.", "The crystal's strongest bonds, judged by their lengths, formed layers before its relaxation, and now form a three-dimensional network.", "The ground state's moments on plutonium are the spins alone, without the orbital moments that spin–orbit coupling brings. The real moments on plutonium, and their order, may be quite different, or they may vanish.", "The magnetic order is undecided, since the lowest states are too close to rank with confidence."], "on_the_method": {"known_error": "We have no test on magnets or on bands as narrow as its electrons' and holes', whose masses depend strongly on the functional, and whose real carriers often hop as small polarons."}}, "run_times": {"this_property": ["r²SCAN+rVV10 single point with band energies, 6 runs (12 atoms, 96 k-points, spin-polarised): from 85 s (bands at 74 k-points) to 5.8 min (bands at 320 k-points) on 16 vCPUs, summing to 22 min.", "BoltzTraP2, band interpolation and Boltzmann transport (12 atoms, 7 bands, 290 irreducible k-points): 5 s on 4 vCPUs (Intel Xeon).", "Together these used 5.8 vCPU-hours."]}}